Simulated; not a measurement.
{"formula": "CaFe4B4", "space_group": "P4_2/n", "property": "plasma frequency and Fermi velocity", "method": {"name": "r²SCAN", "program": "The DFT code and BoltzTraP2 26.3.1", "known_error": "In our tests on 28 metals, its plasma frequencies missed the measured ones by 13% in the median and were mostly too high, most of all in the magnets Fe and FeSn, at 1.7 and 2.6 times the measured."}, "notes": ["BoltzTraP2 interpolated the bands from 657 irreducible k-points. The sums over the Fermi surface are at 300 K, without spin–orbit coupling. The plasma frequency is Drude's, unscreened. All electrons are taken to have one mean free path λ, which isn't calculated. Correlations that make electrons heavier are left out.", "These are the figures of the magnetic order that is given, and can change much with that order.", "The remaining notes are on the crystal's structure and ground state.", "r²SCAN puts the magnetic metals Cr, Fe and Co too low in energy beside many of their compounds, so one that has been made can seem unstable, most of all where that element is among its competing phases.", "r²SCAN can give a metal moments that are too large, or that the real one lacks, and can choose the wrong order."], "caution": "Some of these results are doubtful; see the notes after them.", "structure": {"origin_choice": 2, "cell": {"a": 7.016, "c": 3.868}, "sites": [["Ca", "2a", 0.25, 0.25, 0.25], ["Fe", "8g", 0.1182, 0.6304, 0.1316], ["B", "8g", 0.0567, 0.9211, 0.1367]], "relaxed_in": "r²SCAN", "starting_structure": "a calculated one from the Alexandria database"}, "values": {"plasma_frequency_eV": 0.73, "rms_fermi_velocity_1e5_m_per_s": 1.36, "resistivity_times_mean_free_path_1e-16_ohm_m2": 137, "lowest_plasma_frequency_eV": 0.61, "highest_plasma_frequency_eV": 0.93, "resistivity_times_mean_free_path_along_best_axis_1e-16_ohm_m2": 93.7, "resistivity_times_mean_free_path_along_worst_axis_1e-16_ohm_m2": 177}, "ground_state": {"method": "r²SCAN", "program": "dft", "energy_above_hull_meV_per_atom": 37, "magnetic_order": "antiferromagnetic"}, "notes_on_the_results": {"notes": ["The plasma frequency is 0.61 eV in the ab plane and 0.93 along c, with a root mean square of 0.73. On their own k-mesh, these sums have 0.12 states per eV and atom at the Fermi level.", "The resistivity times λ is 177 × 10⁻¹⁶ Ω m² in the ab plane and 93.7 along c, with a harmonic mean of 137.", "In this method it has few carriers, whose number rests on a slight overlap of the bands, so these figures are only rough."]}, "run_times": {"this_property": ["r²SCAN single point with band energies, 12 runs (36 atoms, 256 k-points, spin-polarised): from 57 s (bands at 32 k-points) to 2.5 min (bands at 219 k-points) on 16 vCPUs (AMD EPYC), summing to 25 min.", "BoltzTraP2, band interpolation and Boltzmann transport, 4 runs (36 atoms, 20 bands): from 5 s (94 irreducible k-points) to 7 s (657 irreducible k-points) on 4 vCPUs (AMD EPYC), summing to 23 s.", "Together these used 6.7 vCPU-hours."]}}